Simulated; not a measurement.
{"formula": "LaZn3Al", "space_group": "Cmme", "property": "optical response and colour of a metal", "method": {"name": "r²SCAN", "program": "dft", "known_error": "In our tests on 21 metals, its reflectance near 633 nm missed the measured one by 4 percentage points in the median, but by 19 to 28 in copper, TiN and AuAl₂, and in an earlier test by 38 in VN."}, "notes": ["The spectrum is that of independent particles, without local fields or spin–orbit coupling. The free electrons' damping isn't calculated, but taken as 0.1 eV. The transitions between bands are smeared by 0.1 eV, and their lifetimes, which would smooth peaks and dips, are left out.", "A reflectance is a flat surface's at normal incidence, and the colour is that of its mirror reflection in daylight. They and ε are means over polarisations. The film is free-standing and has that mean ε, and the sunlight is AM1.5G. The sphere is far smaller than the wavelength, and a value for a range is a mean over photon energy.", "r²SCAN misplaces the f levels of La, so the transitions from or to them are unreliable.", "The lowest plasmon is taken as the first energy at which ε₁ rises through zero with an ε₂ under 2, or under 5 if that zero is sharp. The strongest peak of energy loss can lie far higher. Over 8 eV ε₁ often grazes zero, so the plasmon can be many eV wide, and another zero could have counted. Its energy hasn't been tested against measurement."], "caution": "The crystal's structure or ground state is in some doubt; see the notes after the results.", "values": {"unscreened_plasma_energy_of_free_electrons_eV": 4.71, "least_unscreened_plasma_energy_over_polarisations_eV": 4.43, "polarisation_of_plasmon_and_onset": "along c", "lowest_plasmon_eV": 12.93, "interband_onset_eV": null, "reflectance_percent": {"450 nm": 57, "550 nm": 53, "633 nm": 54, "650 nm": 54}, "permittivity_at_633_nm": {"ε1": 0.07, "ε2": 21}, "interband_ε2": {"0.5 eV": 51, "0.75 eV": 42, "1 eV": 26, "1.25 eV": 20, "1.5 eV": 18, "2 eV": 20, "3 eV": 13, "5 eV": 9.2}, "colour_CIELAB": {"L*": 79, "a*": 1, "b*": -2, "C*": 2}, "sunlight_absorbed_by_an_opaque_piece_percent": 40, "daylight_through_a_10_nm_film_percent": 23, "width_of_hyperbolic_range_eV": 0.0, "absorption_of_a_small_sphere_in_water_um2_per_um3": {"400 to 700 nm": 15, "700 to 1350 nm": 6.5}, "mean_interband_ε2_from_800_to_2500_nm": 30}, "structure": {"cell": {"a": 6.064, "b": 10.702, "c": 6.039}, "sites": [["La", "4g", 0, 0.25, 0.2504], ["Zn", "4a", 0.25, 0, 0], ["Zn", "8m", 0, 0.1333, 0.7548], ["Al", "4b", 0.25, 0, 0.5]], "relaxed_in": "r²SCAN", "starting_structure": "a guess, made by putting other elements into another crystal's structure, and relaxing or resizing it with learned potentials"}, "ground_state": {"method": "r²SCAN", "program": "dft", "energy_above_hull_meV_per_atom": 1, "magnetic_order": "none"}, "notes_on_the_results": {"notes": ["The free electrons' plasma energy is 4.71 eV (4.4 along a, 4.7 along b and 5.0 along c). The plasmon is given for light polarised along c, where the crystal conducts best. That polarisation's ε₁ first rises through zero at 1.61 eV, but with an ε₂ of 19 that is too damped to count as a plasmon. The lowest zero that is sharp, or has little loss, is the plasmon at 12.93 eV.", "For light polarised along c, the ε₂ of the transitions between bands is already over 1 at 0.3 eV, the lowest energy that is looked at, so no onset is given. A clear window, in which it stays under 1 just above the plasmon, is looked for only where the plasmon lies under 5 eV.", "At 633 nm, by axis, ε is 0.68 + 23i along a, −0.92 + 16i along b and 0.45 + 23i along c. Depending on the polarisation, it reflects 55% along a, 52% along b and 56% along c, a contrast of 4 points.", "The absorption of a small sphere of it in water has no strong, clear peak between 0.5 and 5 eV, but rises to 57 μm² per μm³ by 5 eV. The sphere's plasmon needs ε₁ near −3.5 and a small ε₂.", "From 2.16 eV to 2.66 eV, ε₁ is negative for one polarisation and positive for another, and that is the widest of several such stretches. But to count as hyperbolic it has to be larger in size than ε₂ in both, and no such range is 0.05 eV wide. Within that stretch it comes nearest at 2.36 eV, where ε is −3.0 + 21i along a, 1.2 + 16i along b and −2.7 + 20i along c.", "The remaining notes are on the crystal's structure and ground state.", "Learned potentials relaxed some other structures of this formula and put them higher, and DFT didn't calculate them, so one may still be lower."]}, "run_times": {"this_property": ["r²SCAN single point with independent-particle optics (10 atoms, 300 k-points, 133 bands, k·p interpolation between the k-points): 2.4 min on 4 vCPUs (Intel Xeon)."]}}